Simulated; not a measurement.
{"formula": "LiMnNpS4", "space_group": "C2/c", "property": "magnetic ground state among collinear orders", "method": {"name": "r²SCAN", "program": "dft", "known_error": "On compounds of Ce, Yb and the actinides in our tests, it told rightly whether a magnet has a net moment or is an antiferromagnet in 29 of 41, and gave moments to 30 of 43 that have no magnetic order."}, "notes": ["The moments are spins alone, and a site's is that within a sphere whose radius is about 0.4 of its atom's shortest bond.", "A label such as S2 counts that element's sites, in the structure's order.", "The values with spin–orbit coupling rest on a further run, with no atom moved and the spins started along c. All the others leave it out. A small change in an actinide's spin doesn't show that the coupling matters little.", "A partly filled 5f shell has several states in r²SCAN, and a calculation can end in one that is up to 0.1 eV per atom above the lowest, with another gap and another ranking of the magnetic orders. An order of the 5f electrons can distort a crystal far more here than it really does: in our tests it strained a cubic one by 3.5%.", "The moments on neptunium are the spins alone, without the orbital moment, which opposes the spin and is usually as large or larger. The real moments on neptunium, and their order, may be quite different, or they may vanish.", "r²SCAN puts the filled 5f levels of neptunium too high and the empty ones too low, so the real gap may be much wider than r²SCAN's."], "caution": "Some of these results are doubtful; see the notes after them.", "values": {"magnetic_order": "ferromagnetic", "kind_of_order_is_decided_in_this_method": false, "net_moment_μB_per_formula_unit": 7.0, "magnetisation_T": 0.53, "site_moments_μB": {"Mn": 3.77, "Np": 2.94, "S2": -0.06, "S1": -0.08}, "with_spin_orbit": {"sizes_of_spin_moments_μB": {"Mn": 3.77, "Np": 2.78}, "net_spin_moment_μB_per_formula_unit": 6.87}, "without_it_on_the_same_k_points": {"sizes_of_spin_moments_μB": {"Mn": 3.77, "Np": 2.94}, "net_spin_moment_μB_per_formula_unit": 7.0}, "list_of_orders_from_another_structure_or_filling": [{"order": "spins opposed in half of the Mn–Np pairs at 3.75 Å, all of the Mn–Mn pairs at 3.77 Å and all of the Np–Np pairs at 6.32 Å", "energy_meV_per_magnetic_atom": -29}, {"order": "parallel spins", "energy_meV_per_magnetic_atom": 0}, {"order": "spins opposed in half of the Mn–Np pairs at 3.75 Å, none of the Mn–Mn pairs at 3.77 Å and all of the Np–Np pairs at 6.32 Å", "energy_meV_per_magnetic_atom": 50}, {"order": "Mn opposed to Np (spins opposed in all of the Mn–Np pairs at 3.75 Å, none of the Mn–Mn pairs at 3.77 Å and none of the Np–Np pairs at 6.32 Å)", "energy_meV_per_magnetic_atom": 61}]}, "structure": {"cell": {"a": 10.723, "b": 10.125, "c": 7.531, "beta": 131.39}, "sites": [["Li", "4e", 0, 0.3814, 0.25], ["Mn", "4a", 0, 0, 0], ["Np", "4c", 0.25, 0.25, 0], ["S", "8f", 0.009, 0.2374, 0.5184], ["S", "8f", 0.2172, 0.0082, 0.4832]], "relaxed_in": "r²SCAN", "starting_structure": "a calculated one from the Alexandria database"}, "ground_state": {"method": "r²SCAN", "program": "dft", "energy_above_hull_meV_per_atom": 34}, "notes_on_the_results": {"notes": ["Opposed spins lay about as low or lower in the rougher runs, and that order may not have been relaxed in the structure by which parallel spins then gained, so the kind of order isn't decided.", "By their coarse meshes of k-points, the list's energies can be several meV off.", "The runs in the list of orders had another structure, spin state or filling of the orbitals than the ground state, so their energies don't measure the coupling of its spins.", "The crystal's relaxation began in space group Imma with 14 atoms in the primitive cell, and didn't keep that symmetry.", "This is the lowest state found from 21 collinear starts. The list's distances and energies, per Mn or Np atom, are from rougher runs with fewer k-points, on one structure from earlier in the search, far from the final one. With the two compared states relaxed and with the full k-points, the best other state lies 12.3 meV per Mn or Np atom higher. The gap depends on the magnetic order: on the k-points of the final runs in r²SCAN, an order with opposed spins at +12.3 meV per Mn or Np atom has a gap about 0.4 eV wider than the given order's. The list leaves out further states, from +67 up.", "Parallel spins gain 94 meV per Mn or Np atom by a distortion that changes the crystal's symmetry, to which an opposed order led, and the comparison allows for that. Much of that gain may come from another filling of the f orbitals, and not from the atoms' moves."]}}